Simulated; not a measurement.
{"formula": "Cu9Ta16O48", "space_group": "Fmmm", "property": "orbital make-up of the electronic states", "method": {"name": "r²SCAN+U (U = 3 eV on Cu), with Löwdin's projections of the states", "program": "our DFT code", "known_error": "In our tests on eleven compounds of Cr to Ni, VASP's U, which acts on other orbitals than our DFT code's, gave the d states 1 to 9 points more of the valence edge, in one made the lowest empty state another band's, and moved the d states' centre up by up to 0.4 eV and the anion's p down by up to 0.6 in the five where those were compared, while another choice of orbitals often changes a share by 10 to 60% of itself."}, "notes": ["Our DFT code projects the states on free atoms' orbitals, made orthogonal by Löwdin's method, and our own script averages over energy, so counts and shares are approximate.", "A shell's centre is the mean energy of the middle 80% of its filled states, over all its element's atoms, and its marks are the means around their 10% and 90% points. Its count includes its share of the bonds, so a formally empty shell has one too.", "What a shell has below the lowest energy that is counted, as in the 2s bands of N, O and F, is left out, so its count can be short.", "Energies are from the Fermi level, and states are counted down to −12 eV. A shell may have gaps between its marks, so its centre is a mean and needn't be a level. Weight in a distant band can pull a mark far out, and the centre too.", "The U lowers the filled states of the shell that it acts on and raises the empty ones, so these figures depend on its size.", "Densities of states are of both spins, and are converged to about 5%, except beside narrow peaks and in dips. Those at the Fermi level are averaged over about 0.1 eV, so beside a steep edge they take in its tail.", "The rest of the states lies in shells that aren't named, such as most elements' outer s, or in no orbital, as between the atoms. Most metals' empty p shells aren't projected on, so their neighbours' counts and shares take in part of that weight.", "These states are calculated without spin–orbit coupling, which would split Ta 5d.", "The remaining notes are on the crystal's structure and ground state.", "r²SCAN+U can choose the wrong magnetic order, or give one to a crystal that really has none."], "caution": "The crystal's structure or ground state is in some doubt; see the notes after the results.", "structure": {"cell": {"a": 15.057, "b": 15.073, "c": 15.076}, "sites": [["Cu", "4a", 0, 0, 0], ["Cu", "8d", 0.25, 0, 0.25], ["Cu", "8f", 0.25, 0.25, 0.25], ["Cu", "8g", 0.2482, 0, 0], ["Cu", "8h", 0, 0.2505, 0], ["Ta", "32p", 0.1219, 0.1233, 0.3757], ["Ta", "32p", 0.1238, 0.1272, 0.1259], ["O", "16m", 0, 0.146, 0.1516], ["O", "16m", 0, 0.1474, 0.3475], ["O", "16n", 0.0944, 0, 0.0934], ["O", "16n", 0.1, 0, 0.3976], ["O", "16o", 0.0988, 0.1586, 0], ["O", "16o", 0.0994, 0.3425, 0], ["O", "32p", 0.1561, 0.0931, 0.2494], ["O", "32p", 0.1584, 0.2497, 0.3453], ["O", "32p", 0.2493, 0.0946, 0.0914]], "relaxed_in": "r²SCAN+U (U = 3 eV on Cu)", "starting_structure": "a calculated one from the Materials Project"}, "values": {"filled_shells": {"Cu 3d": {"electrons_per_atom": 9.3, "centre_eV": -4.47, "lower_mark_eV": -6.7, "upper_mark_eV": -2.5}, "Ta 5d": {"electrons_per_atom": 2.3, "centre_eV": -5.98, "lower_mark_eV": -7.6, "upper_mark_eV": -3.5}, "O 2p": {"electrons_per_atom": 4.9, "centre_eV": -4.72, "lower_mark_eV": -7.3, "upper_mark_eV": -2.6}}, "states_at_the_fermi_level_per_eV_per_atom": 0.18, "mean_states_per_eV_per_atom_in_ranges_from_the_fermi_level": {"−1.5 to 0 eV": 0.021, "−0.3 to 0 eV": 0.09, "0 to 0.3 eV": 0.22, "0 to 1.5 eV": 0.082}, "shares_at_the_fermi_level_percent": {"Cu 3d": 63, "O 2p": 18, "Ta 5d": 16, "the rest": 3}, "states_at_the_fermi_level_per_eV_per_atom_of_its_element": {"Cu 3d": 0.92, "Ta 5d": 0.13, "O 2p": 0.048}}, "ground_state": {"method": "r²SCAN+U", "program": "our DFT code", "energy_above_hull_meV_per_atom": 5, "magnetic_order": "ferromagnetic", "kind_of_order_is_decided_in_this_method": false}, "notes_on_the_results": {"notes": ["Within 1.5 eV of the Fermi level the density of states, per eV and atom and averaged over about 0.1 eV, is highest (0.23) at +0.25 eV. It stays above half of that from −0.13 to +0.42 eV. Unaveraged, it is under 0.002, as in a gap or a very light band, from about −1.43 to −0.38 eV.", "The remaining notes are on the crystal's structure and ground state.", "The magnetic order is undecided, since the lowest states are too close to rank with confidence.", "The electrons with a U may settle in several states, and this is the lowest that a search found in this cell.", "The ground state's Fermi level lies about 0.4 eV above a gap of about 1.1 eV, with 2 electrons between them for every 73 atoms, and about 0.5 eV below a gap of about 0.8 eV, with 7 holes between them for every 73 atoms.", "The crystal comes out as a metal with its U, which suits insulators: a U favours moments, and an order of charges or orbitals that would open a gap can be missed."]}, "run_times": {"this_property": ["Our DFT code, r²SCAN+U single point with density of states (73 atoms, 5×5×5 k-mesh, 9×9×9 k-mesh for the density of states, spin-polarised): 43 min on 16 vCPUs (Intel Xeon)."]}}